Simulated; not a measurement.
{"formula": "Ti2MnRh3", "space_group": "Cmmm", "property": "relaxed structure and formation energy", "method": {"name": "r²SCAN", "program": "dft", "known_error": "On magnetic metals in our tests, it missed measured formation enthalpies by 0.08 eV per atom and volumes by 2% on average. Its competing phases and elements may have used any of our builds. Put on one zero, their energies agreed within 0.13 meV per atom in nine of ten, but about one magnetic run in fifty ended in another state."}, "notes": ["A learned potential took the relaxation's first steps, and DFT finished it. No distortion of lower symmetry was looked for, except any that an order of spins or orbitals brings, so the crystal may be unstable against one.", "The hull is built from a list of measured and predicted phases of these elements, in the same method. Most of those were relaxed by a learned potential and then loosely by DFT, which in a few left the potential's cell as it was.", "In our tests the cohesive energies of 22 transition metals missed by 0.4 eV per atom on average, and a compound carries its elements' errors in proportion.", "The states at the Fermi level are averaged over about 0.1 eV.", "A label such as Rh1 counts that element's sites, in the structure's order.", "The formation energy is relative to ω-Ti (lower in r²SCAN than its usual form), antiferromagnetic δ-Mn (lower in r²SCAN than its usual form) and fcc Rh.", "Our list of phases has no other structure of this formula, so none was compared.", "r²SCAN can give a metal moments that are too large, or that the real one lacks, and can choose the wrong order."], "values": {"formation_energy_eV_per_atom": -0.764, "energy_above_hull_meV_per_atom": 12, "cohesive_energy_eV_per_atom": 5.58, "band_gap_eV": 0.0, "states_at_fermi_level_per_eV_per_atom": 0.5, "unenhanced_sommerfeld_coefficient_mJ_per_K2_per_mol_of_atoms": 1.17, "density_g_per_cm3": 8.79, "volume_Å3_per_atom": 14.46, "magnetic_order": "ferromagnetic", "kind_of_order_is_decided_in_this_method": true, "net_moment_μB_per_formula_unit": 4.53, "dimensions_of_bonding": 3, "is_polar": false, "nearest_neighbours_Å": {"Ti–Rh": 2.61, "Mn–Rh": 2.67}, "neighbours": {"Ti": "8 Rh (2 at 2.61 and 6 at 2.67 Å), 2 Mn at 2.94 Å and 4 Ti (2 at 3.06 and 2 at 3.26 Å)", "Mn": "8 Rh (4 at 2.67 and 4 at 2.69 Å) and 4 Ti at 2.94 Å", "Rh1": "4 Ti at 2.61 Å, 4 Mn at 2.67 Å and 4 Rh at 3.01 Å", "Rh2": "6 Ti at 2.67 Å, 2 Mn at 2.69 Å and 4 Rh (2 at 2.92 and 2 at 3.01 Å)"}, "shortest_distances_of_other_pairs_Å": {"Mn–Mn": 3.26}, "lowest_mixture_of_other_formulas": [{"formula": "TiMnRh2", "space_group": "Fm-3m", "share_of_atoms": 0.667, "formation_energy_eV_per_atom": -0.756, "structure_is_from": "the Materials Project"}, {"formula": "TiRh", "space_group": "Cmcm", "share_of_atoms": 0.333, "formation_energy_eV_per_atom": -0.814, "structure_is_by_analogy": true}], "energy_above_that_mixture_meV_per_atom": 12}, "structure": {"cell": {"a": 4.222, "b": 12.599, "c": 3.261}, "sites": [["Ti", "4i", 0, 0.3378, 0], ["Mn", "2a", 0, 0, 0], ["Rh", "2c", 0.5, 0, 0.5], ["Rh", "4j", 0, 0.1701, 0.5]], "relaxed_in": "r²SCAN", "before_relaxation": {"source": "a calculated one from the Alexandria database", "space_group": "Cmmm", "cell": {"a": 4.127, "b": 12.421, "c": 3.413}, "sites": [["Ti", "4i", 0, 0.339, 0], ["Mn", "2a", 0, 0, 0], ["Rh", "2c", 0.5, 0, 0.5], ["Rh", "4j", 0, 0.168, 0.5]]}}, "run_times": {"relaxation_and_ground_state": ["The learned potential PET-OMat, first guess at the structure, which DFT may not use (6 atoms): 8 s on 4 vCPUs (AMD EPYC).", "r²SCAN single point, 10 runs (spin-polarised): from 5 s (6 atoms, 96 k-points) to 27 s (12 atoms, 240 k-points, light settings) on 4 vCPUs (AMD EPYC), summing to 3.0 min.", "r²SCAN single point, 7 runs (spin-polarised): from 13 s (12 atoms, 288 k-points, light settings) to 51 s (24 atoms, 240 k-points) on 16 vCPUs (AMD EPYC), summing to 3.0 min.", "r²SCAN relaxation, 4 runs (spin-polarised): from 14 s (6 atoms, 432 k-points, 7 steps) to 41 s (24 atoms, 112 k-points, 5 steps) on 16 vCPUs (AMD EPYC), summing to 90 s.", "r²SCAN single point with band energies (6 atoms, 960 k-points, bands at 400 k-points, spin-polarised): 19 s on 16 vCPUs (AMD EPYC).", "Together these used 89 vCPU-minutes."]}}